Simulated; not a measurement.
{"formula": "SrHfCu4Al2", "space_group": "P-6m2", "property": "magnetic ground state among collinear orders", "method": {"name": "r²SCAN", "program": "dft", "known_error": "On metals with no moment on V to Ni or in an f shell in our tests, it told rightly whether a magnet has a net moment or is an antiferromagnet in 4 of 7, gave moments to 7 of 18 that have no magnetic order, and made weak magnets' moments several times too large. Its competing phases and elements may have used any of our builds. Put on one zero, their energies agreed within 0.13 meV per atom in nine of ten, but about one magnetic run in fifty ended in another state."}, "notes": ["The moments are spins alone, and a site's is that within a sphere whose radius is about 0.4 of its atom's shortest bond.", "The values with spin–orbit coupling rest on a further run, with no atom moved and the spins started along c. All the others leave it out.", "The polarisation is averaged over about 0.1 eV."], "caution": "Some of these results are doubtful; see the notes after them.", "values": {"magnetic_order": "ferromagnetic", "kind_of_order_is_decided_in_this_method": false, "net_moment_μB_per_formula_unit": 0.45, "magnetisation_T": 0.037, "site_moments_μB": {"Sr": 0.05, "Hf": 0.03}, "spin_polarisation_at_fermi_level_percent": 4, "with_spin_orbit": {"net_spin_moment_μB_per_formula_unit": 0.47}, "without_it_on_the_same_k_points": {"net_spin_moment_μB_per_formula_unit": 0.48}, "list_of_orders": [{"order": "parallel spins", "energy_meV_per_magnetic_atom": 0}, {"order": "no moments", "energy_meV_per_magnetic_atom": 7.3}]}, "structure": {"cell": {"a": 4.258, "c": 9.015}, "sites": [["Sr", "1a", 0, 0, 0], ["Hf", "1d", "1/3", "2/3", 0.5], ["Cu", "2g", 0, 0, 0.352], ["Cu", "2h", "1/3", "2/3", 0.2171], ["Al", "2i", "2/3", "1/3", 0.3066]], "relaxed_in": "r²SCAN", "starting_structure": "a calculated one from the Open Quantum Materials Database"}, "ground_state": {"method": "r²SCAN", "program": "dft", "energy_above_hull_meV_per_atom": 79}, "notes_on_the_results": {"notes": ["By their coarse meshes of k-points, the list's energies can be several meV off.", "The magnetic order is undecided, since no order with opposed spins was tried. The values are for parallel spins. DFT often gives a metal weak moments that the real one lacks, so this one's may not be real.", "This is the lowest state found from two collinear starts. The list's distances and energies, per magnetic atom, are from rougher runs with fewer k-points, on the structure relaxed from parallel spins. With the two compared states relaxed and with the full k-points, the best other state lies 5.7 meV per magnetic atom higher. Most of the moment lies outside the spheres of the atoms that count as magnetic, so these energies aren't couplings between those atoms' spins. The atoms that count as magnetic here are all of the Hf and half of the Cu."]}}